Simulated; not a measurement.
{"formula": "SrGa2Si2O8", "space_group": "C2/c", "property": "point defect", "of": {"defect": "interstitial H"}, "method": {"name": "r²SCAN supercell at one k-point, searched from several starting structures in PBEsol, corrected for its size, and set against HSE06's band edges", "program": "VASP 6.6.1, with our DFT code for the band edges and the permittivity, and pydefect 0.10.1 for the correction", "known_error": "Hydrogen's levels were 0.07 eV from measured ones on average in eight semiconductors, though in wide gaps it came out deep where a shallow state is also seen; formation energies were 0.5 eV off for Schottky and Frenkel pairs, nearly all in halides, and a like calculation of neutral oxygen vacancies was 0.8 eV off."}, "notes": ["Charges from +1 to −1 were calculated, in a supercell of 104 atoms whose images lie 11.8 Å apart. There, at one mean-value k-point, away from Γ, VASP relaxed eleven defect structures with PBEsol, and then, with r²SCAN, the best at each charge that the defect held. A relaxation stops, often at its first step in the second functional, once it is predicted to gain under 4 meV more in the first or 8 meV in the second, and that gain is counted. One that runs out of steps may have up to 50 meV left. The size correction (after Kumagai and Oba) uses a static permittivity of 5.7 to 10.9 by axis.", "Only its likeliest places were calculated, so a lower one may have been missed. Only the nearest neighbours are listed, so longer bonds may be left out. HSE06 often makes so wide a gap too narrow, by a few tenths of an eV or, in the widest, by over 2 eV, so levels may lie further from one edge or both than is given, and one just inside the true gap may be missed. The edges' error also passes into the formation energies of charged states, and of those with a shallow or localised carrier.", "The remaining notes are on the crystal's structure and ground state.", "A real form can lie above another if it is made at high pressure or temperature. DFT can also misrank two forms, as r²SCAN puts rutile above anatase, and hcp Co above bcc.", "The gap in r²SCAN is typically 20 to 30% too narrow, by our tests."], "caution": "The crystal's structure or ground state is in some doubt; see the notes after the results.", "values": {"host_band_gap_eV": 5.86, "stable_charges": [1, -1], "transition_levels": [{"charges": "+1/-1", "above_valence_band_eV": 4.0, "below_conduction_band_eV": 1.86}], "formation_energy_with_fermi_level_at_valence_band_top_eV": {"+1": -2.46, "-1": 5.54}, "formation_energy_with_fermi_level_in_mid_gap_eV": 0.47, "growth_for_these_energies": {"favours_the_defect": "most", "chemical_potentials_from_elements_at_0_K_eV": {"H": -0.71}, "in_equilibrium_with": ["H₂ gas at 1000 K and 1 bar"]}}, "structure": {"cell": {"a": 13.253, "b": 13.169, "c": 8.504, "beta": 99.93}, "sites": [["Sr", "8f", 0.1842, 0.2463, 0.1993], ["Ga", "8f", 0.0799, 0.3735, 0.5242], ["Ga", "8f", 0.1301, 0.0713, 0.8804], ["Si", "8f", 0.0792, 0.1396, 0.508], ["Si", "8f", 0.1444, 0.4215, 0.9021], ["O", "8f", 0.0439, 0.1339, 0.9973], ["O", "8f", 0.059, 0.3743, 0.9977], ["O", "8f", 0.1076, 0.2503, 0.4405], ["O", "8f", 0.1189, 0.0647, 0.3795], ["O", "8f", 0.1356, 0.4568, 0.392], ["O", "8f", 0.1414, 0.1267, 0.6884], ["O", "8f", 0.1474, 0.3712, 0.729], ["O", "8f", 0.2503, 0.3751, 0.0061]], "relaxed_in": "r²SCAN", "starting_structure": "a measured one from the Crystallography Open Database"}, "ground_state": {"method": "r²SCAN", "program": "our DFT code", "energy_above_hull_meV_per_atom": 19, "magnetic_order": "none"}, "notes_on_the_results": {"notes": ["Aligned by the mean electrostatic potential, HSE06's valence-band top lies 0.83 eV below r²SCAN's, and its conduction-band bottom 0.37 eV above r²SCAN's, whose gap is 4.66 eV with the supercell's settings. Unless it is said below, a deep level stays put while those edges move, so its depth changes by that edge's shift.", "The level (+1/−1) takes more than one electron at once (negative U), and there the charge 0 lies 0.39 eV higher with its electron self-trapped (and its self-interaction taken out).", "At a charge of +1, it has 1 O at 1.11 Å. At a charge of −1, it has 2 Ga at 1.69 Å.", "The following capture's numbers are only for information, and aren't settled, since one of its two states is never stable. At a charge of 0 the defect can capture a hole from the valence-band top, which frees 4.39 eV. The atoms then move, by 6.0 amu^½ Å in mass-weighted distance, and give 2.05 eV to phonons, so the emission peaks at 2.35 eV. Of that relaxation, 0.41 eV is the correction for the cell's size, mostly for the ions' polarisation beyond it. The motion and its forces are only those within the cell. By the forces that set off that motion, the phonons' mean energy is 69 meV, and so the Huang–Rhys factor is 30. That makes the band 0.88 eV wide at half its height in the cold, and 0.95 eV at 300 K. The two states' parabolas cross 0.67 eV up, which is the classical barrier to capture without light. Any error in HSE06's gap passes into these energies. This capture is at the level (+1/0), 4.39 eV above the valence-band top and 1.47 eV below the conduction-band bottom. That isn't among the levels above, since the state at a charge of 0 misses being stable by 0.39 eV where it comes nearest. In that state the electron traps itself. 48% of its orbital is on one Ga, with 32% in all on three O nearby. The Ga's 4 bonds to O, of 1.79 to 1.89 Å, lengthen by between 0.06 and 0.33 Å. The Ga moves 0.34 Å relative to those neighbours. Another bond of 1.11 Å, between one H and one O, lengthens by 0.51 Å.", "With the Fermi level at the valence-band top, the formation energy is 1.93 eV at a charge of 0. By these runs that charge is never stable.", "H₂ is taken as no richer than at 1000 K and 1 bar, and all else is at 0 K. Steam and hydrogen's other gaseous compounds are counted only as solids at 0 K, so in a crystal that hydrogen reduces easily the true formation energy is higher. With the Fermi level less than 2.46 eV above the valence-band top, or less than 0.32 eV below the conduction-band bottom, its energy is below zero, so it would form until it had pushed the Fermi level back.", "The remaining notes are on the crystal's structure and ground state.", "The crystal lies 19 meV per atom above another structure of this formula, one from the Materials Project in space group P2_1/c."]}, "run_times": {"this_property": ["Our DFT code, r²SCAN single point (52 atoms, 18 k-points): 10 s on 16 vCPUs (AMD EPYC).", "Our DFT code, HSE06 single point (52 atoms, 8 k-points): 2.1 min on 32 vCPUs (AMD EPYC).", "Our DFT code, r²SCAN single point with band energies (52 atoms, 36 k-points, bands at 4 k-points): 16 s on 16 vCPUs (AMD EPYC).", "Our DFT code, r²SCAN DFPT Γ-point phonons, permittivity and Born charges with their ground state (52 atoms, 18 k-points, further k-points of its own for the field's response): 3.8 min on 16 vCPUs (AMD EPYC).", "pydefect, finite-size charge corrections, 18 runs: 2 to 4 s each on 4 vCPUs (AMD EPYC), summing to 47 s.", "Its runs, timed or not, include those on the perfect crystal, and any on an element, but not those behind its hull of competing phases."]}}